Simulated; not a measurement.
{"material": "amorphous TeO₂", "defect": "Al in place of Te", "method": "These results are calculated by density functional theory, in the hybrid HSE06 unless a key names another functional. The film is modelled by 6 periodic cells, with no surface, which were chosen from 8 for a low energy and a wide gap. First the learned potential PET-MAD-S 1.6 quenched them from the melt at about 50 K/ps, with springs to keep hot anions from pairing. r²SCAN then aged each by keeping whichever of over 100 local disturbances lowered it, and r²SCAN+rVV10 relaxed it to zero stress. Plain r²SCAN then relaxed its atoms once more. Each site is a random Te atom of a cell. The film only relaxes about the defect, and isn't melted or annealed with it, so an impurity that was there during growth may be bonded otherwise. Our plane-wave PAW DFT code relaxed each charge at fixed volume and spin, first in r²SCAN (500 eV) from distorted starts and from the neighbouring charges' structures, and then in HSE06 (450 eV) from the best of those, at Γ. Spin–orbit coupling and zero-point motion are left out. Charged cells have Kumagai and Oba's correction, and vertical levels that of Gake et al., both in our own code, with the film's dielectric constants from perturbation theory in r²SCAN, at Γ in one to three of its cells.", "known_error": "In our tests, mostly on vacancies, H and main-group guests in oxides and nitrides, a site's thermodynamic level in HSE06 moved by 0.05 eV in VASP at the same structures (root mean square), by 0.2 in a cell four times as large, and by 0.2 with 60% more starts, which moved a mean of six sites by 0.1. Most hardly moved, and a few by 1 eV or more. Those starts moved HSE06's vertical levels by 0.4 eV, and formation energies in both HSE06 and r²SCAN by 0.2, apart from two sites in Si₃N₄. Where we compared them, HSE06's gaps of such cells lay from about 1.5 eV under measured ones (SiO₂ and AlN) to about 1 over (Nb₂O₅), so whether a level near an edge is in a real film's gap isn't settled.", "check_against_measurements": "In HSE06, eleven vertical levels in amorphous oxides were 0.9 eV from measured absorption, photoemission and detrapping energies (root mean square), which misses our bar of 0.6, though an absorption also has the attraction that these leave out. The error in a change was 1.2 eV, against 2.1 for predicting none. HSE06's thermodynamic levels in two silicate glasses failed against redox potentials in melts: under 80% of pairs were in order, and changes were worse than predicting none. A melt compensates each charge and these cells don't, and the errors follow the defect's charge, by about 1 eV for each unit.", "definitions": "A level is the Fermi level at which two relaxed charges are equal in energy, whatever barrier lies between them. A vertical level keeps the atoms of its first charge, and has no attraction between electron and hole. Each method's edges are its own highest filled and lowest empty levels of the same cell with nothing added. They can be tail states, and they and the film's own traps can lie on the miscoordinated atoms that a fast quench leaves. U is the level at which a charge gains an electron less that at which it loses one. It is given only at sites where every carrier is on or beside the defect, and the spin on the Al changes in both steps with no bond between anions made or broken, so its mean needn't be the difference of the mean levels. A carrier counts as spread if under about half of it lies in a sphere of 15 atoms' volume. So small a cell can't hold a shallow, hydrogen-like state. A state with no unpaired electron is spin-restricted. Each method has its own state of each charge, which is the lowest that it found, except that one with a spread carrier has to be 0.7 eV lower to count, and one with a carrier trapped elsewhere 0.5 eV. Charges that weren't tried can be lower, as the film itself can trap further carriers. A bond is any contact within 0.45 Å of the covalent radii's sum that no third atom bridges at over 80°. Formation energies have the Fermi level at the method's own valence edge, and exchange atoms with fcc Al and trigonal Te. They leave out what the glass itself gained, where undoing the defect shows a gain. If the Al held all the change, its formal valence would be the charge plus 4.", "charges_tried": ["0", "−1"], "sites": 6, "levels": [{"charges": "0/−1", "above_valence_edge_in_hse06_ev": {"mean": 0.79, "standard_deviation": 0.28, "sites": 6}, "below_conduction_edge_in_hse06_ev": {"mean": 3.13, "standard_deviation": 0.28, "sites": 6}, "above_valence_edge_by_site_in_hse06_ev": [0.89, 0.7, 1.1, 0.82, 0.94, 0.28], "above_valence_edge_where_all_carriers_are_on_or_beside_the_defect_in_hse06_ev": {"mean": 0.28, "sites": 1}, "above_valence_edge_in_r2scan_ev": {"mean": 0.39, "standard_deviation": 0.3, "sites": 6}, "notes_on_hse06": ["At 5 of the 6 sites a carrier lies mainly on the film's atoms beyond the defect's first neighbours at charge 0, in a trap that the film has anyway or that the defect made.", "At 1 of the 6 sites the spin changes on the atoms beside the Al, and hardly on the Al itself."]}], "vertical_levels": [{"from_charge": "0", "to_charge": "−1", "above_valence_edge_in_hse06_ev": {"mean": 2.65, "sites": 1}, "below_conduction_edge_in_hse06_ev": {"mean": 1.26, "sites": 1}, "above_valence_edge_by_site_in_hse06_ev": [null, null, null, null, null, 2.65], "notes_on_hse06": ["At 5 of the 6 sites there is no value, as a carrier lay away from the defect, the orbital nearest the gap wasn't the defect's, the changed state wasn't found on it, or a calculation failed. The mean leaves such sites out."]}], "states_in_hse06": [{"charge": "0", "sites_by_where_its_carriers_lie": {"some trapped elsewhere in the film": 5, "on or beside the defect": 1}, "sites_where_it_is_the_lowest_of_the_charges_tried_somewhere_in_the_gap": 6, "sites_by_unpaired_electrons": {"1": 6}, "sites_by_element_with_most_spin": {"Te": 5, "O": 1}, "the_guests_spin_and_bonds_are_of": "the 1 of these sites with no carrier elsewhere", "spin_on_the_added_Al_where_the_state_has_unpaired_electrons": {"mean": 0.0, "sites": 1}, "bonds_of_the_added_Al": {"O": {"mean_number": 4.0, "mean_length_angstrom": 1.76}}, "formation_energy_in_r2scan_ev": {"mean": -3.79, "standard_deviation": 0.35, "sites": 6}}, {"charge": "−1", "sites_where_it_is_the_lowest_of_the_charges_tried_somewhere_in_the_gap": 6, "sites_by_unpaired_electrons": {"0": 6}, "bonds_of_the_added_Al": {"O": {"mean_number": 4.3, "mean_length_angstrom": 1.8}}, "formation_energy_in_r2scan_ev": {"mean": -3.4, "standard_deviation": 0.41, "sites": 6}}], "film": {"cells": 6, "atoms_in_a_cell": {"O": 68, "Te": 34}, "atoms_of_all_its_cells_by_number_of_bonds_in_r2scan": {"O": {"1": 22, "2": 363, "3": 23}, "Te": {"3": 36, "4": 129, "5": 39}}, "density_in_r2scan_rvv10_g_per_cm3": 5.56, "static_dielectric_constant_in_r2scan": 26.13, "electronic_dielectric_constant_in_r2scan": 4.64, "gap_in_hse06_ev": 3.92, "gap_in_r2scan_ev": 3.1, "cells_found_to_trap_one_hole_stably_with_nothing_added_in_hse06": "6 of 6", "level_of_that_hole_above_valence_edge_in_hse06_ev": {"mean": 0.71, "standard_deviation": 0.07, "sites": 6}, "cells_found_to_trap_one_electron_stably_with_nothing_added_in_hse06": "6 of 6", "level_of_that_electron_above_valence_edge_in_hse06_ev": {"mean": 3.03, "standard_deviation": 0.13, "sites": 6}}, "run_times": ["a batch of r²SCAN relaxations in our DFT code, 61 runs (102 atoms): 14 to 738 s each on 16 vCPUs (AMD EPYC).", "a batch of HSE06 relaxations in our DFT code, 26 runs (102 atoms): 56 to 1,219 s each on 16 vCPUs (AMD EPYC).", "a batch of HSE06 single points in our DFT code (102 atoms): 46 s on 16 vCPUs (AMD EPYC)."]}